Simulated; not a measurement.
{"formula": "Mg6MnO8", "space_group": "Fm-3m", "property": "magnetic ordering temperature, exchange couplings and magnons", "method": {"name": "r²SCAN+U (U = 1.7 eV on Mn) fit to collinear orders' energies, with a classical Monte Carlo", "program": "The DFT code and UppASD 6.0.2", "known_error": "On oxides and fluorides with a U it was mostly too low, and came within a quarter of the measured ordering temperature for 7 of 9 in our first test but only 1 of 11 in a second, where it gave 0.1 to 2 times the measured one, and it was far too high for a ferromagnetic iodide."}, "notes": ["These values belong to the calculated collinear order, which may well not be the real one, and another order would have others.", "The couplings are from the energies of collinear orders, with the relaxed crystal held. 4 runs were made, in cells of up to 30 atoms. The k-meshes have 32 to 36 points.", "The model leaves out anisotropy, which can hold a collinear order against a small gain.", "The Curie–Weiss temperature is much rougher than an ordering temperature, and can have the wrong sign where couplings compete.", "A coupling's neighbours are the number of such pairs that an atom of its first site has, on average.", "With the same couplings, quantum spins S would have mean-field and Curie–Weiss temperatures (S + 1)/S times as large as these classical ones.", "With a U the couplings and magnons may still be too strong. Classical spins order too low, which can hide that in the temperature.", "The remaining notes are on the crystal's structure and ground state.", "In our tests on oxides, the gap in r²SCAN with a U missed measured ones by 0.5 eV on average, and was about as often too wide as too narrow.", "r²SCAN+U can choose the wrong magnetic order, or give one to a crystal that really has none."], "caution": "Some of these results are doubtful; see the notes after them.", "values": {"neel_temperature_K": null, "mean_field_temperature_K": null, "curie_weiss_temperature_K": -13, "model_keeps_the_order": false, "magnon_bandwidth_meV": null, "mean_spins_with_what_they_induce_μB": {"Mn": 3.0}, "chief_couplings": [{"pair": "Mn–Mn", "distance_Å": 5.92, "neighbours": 12, "spins": "half opposed", "J_meV": -0.28}, {"pair": "Mn–Mn", "distance_Å": 8.37, "neighbours": 6, "spins": "opposed", "J_meV": 0.0}]}, "structure": {"cell": {"a": 8.367}, "sites": [["Mg", "24d", 0, 0.25, 0.25], ["Mn", "4a", 0, 0, 0], ["O", "8c", 0.25, 0.25, 0.25], ["O", "24e", 0.2287, 0, 0]], "relaxed_in": "r²SCAN+U (U = 1.7 eV on Mn)", "starting_structure": "a calculated one from the Open Quantum Materials Database"}, "ground_state": {"method": "r²SCAN+U", "program": "dft", "energy_above_hull_meV_per_atom": 0, "magnetic_order": "antiferromagnetic"}, "notes_on_the_results": {"notes": ["They are fitted to E = −Σ J e·e over pairs of unit vectors, so a positive J favours parallel spins. There are 2 couplings, out to 8.4 Å, which take in those of longer bonds. They have as many terms as there are energies, so nothing tests the fit. One of the orders lies 0.55 meV per spin below the calculated order.", "All of one atom's couplings add up to: Mn +0.01 meV. In such a sum each counts as positive where it favours this order. In the model, parallel spins lie 1.7 meV per spin above this order, with the structure held.", "Cooled in UppASD, the model ends in a spiral or canted state, 0.55 meV per spin below this order. That gain is 99.1% of the cooled state's energy. In that state the Mn–Mn pairs at 5.92 Å that are parallel in this order have a mean cosine of −0.33, and the Mn–Mn pairs at 5.92 Å that are opposed in this order have a mean cosine of −0.33.", "In a classical Monte Carlo (UppASD) the cooled state orders at 1.4 K, against 4.3 K in mean field. Since that state isn't the collinear order that was calculated, neither of its temperatures is given as a value. In one direction the order has next to no stiffness, so the Monte Carlo's figure depends much on the shape of the sample that was simulated, and isn't given as a value."]}, "run_times": {"this_property": ["r²SCAN+U single point, 4 runs (30 atoms, spin-polarised): from 29 s to 32 s (both of those: 36 k-points) on 4 vCPUs (AMD EPYC), summing to 2.0 min.", "UppASD, classical Heisenberg Monte Carlo temperature scan with the model's ground state (2 spins and 18 couplings per cell, supercells of some thousands of spins): 15 s on 16 vCPUs (Intel Xeon).", "Together these used 12 vCPU-minutes."]}}